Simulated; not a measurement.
{"formula": "Ca2(AsO4)Cl", "space_group": "Pbcm", "property": "orbital make-up of the electronic states", "method": {"name": "r²SCAN, with Löwdin's projections of the states", "program": "our DFT code", "known_error": "In our tests on 61 crystals, our DFT code and VASP agreed within 0.05 eV on a centre and 1 point on a share nine times in ten, but another choice of orbitals often changes a share by 10 to 60% of itself, and typically moves a centre by 0.1 eV, or by 0.3 for an early metal's d and 0.7 for a metal's p."}, "notes": ["Our DFT code projects the states on free atoms' orbitals, made orthogonal by Löwdin's method, and our own script averages over energy, so counts and shares are approximate.", "A shell's centre is the mean energy of the middle 80% of its filled states, over all its element's atoms, and its marks are the means around their 10% and 90% points. Its count includes its share of the bonds, so a formally empty shell has one too.", "What a shell has below the lowest energy that is counted, as in the 2s bands of N, O and F, is left out, so its count can be short.", "Energies are from the valence-band top, and states are counted down to −12 eV, or −17 for As 4s. A shell may have gaps between its marks, so its centre is a mean and needn't be a level. Weight in a distant band can pull a mark far out, and the centre too.", "The shares of the highest filled and the lowest empty state are means over any states that are degenerate with them. Those within 0.3 eV can differ, since a flatter band nearby can outweigh that state.", "The empty d shell of Ca is projected on for the shares, and not for the counts.", "The d shell of Ca is wide enough to take in part of the neighbours' states, so its weight in the filled states can be too high.", "The remaining notes are on the crystal's structure and ground state.", "The gap in r²SCAN is typically 20 to 30% too narrow, by our tests."], "caution": "Some of these results are doubtful; see the notes after them.", "structure": {"cell": {"a": 6.304, "b": 7.102, "c": 11.028}, "sites": [["Ca", "4c", 0.1238, 0.25, 0], ["Ca", "4d", 0.3606, 0.5241, 0.25], ["As", "4c", 0.6275, 0.25, 0], ["O", "8e", 0.2101, 0.5667, 0.0281], ["O", "8e", 0.4676, 0.2361, 0.6231], ["Cl", "4d", 0.009, 0.8036, 0.25]], "relaxed_in": "r²SCAN", "starting_structure": "a measured one from the Crystallography Open Database"}, "values": {"filled_shells": {"As 4s": {"electrons_per_atom": 0.5, "centre_eV": -7.96, "lower_mark_eV": -8.2, "upper_mark_eV": -7.8}, "As 4p": {"electrons_per_atom": 1.2, "centre_eV": -4.55, "lower_mark_eV": -4.9, "upper_mark_eV": -3.6}, "O 2p": {"electrons_per_atom": 5.1, "centre_eV": -2.24, "lower_mark_eV": -5.2, "upper_mark_eV": -0.8}, "Cl 3p": {"electrons_per_atom": 5.8, "centre_eV": -1.25, "lower_mark_eV": -2.4, "upper_mark_eV": -0.4}}, "shares_within_0.3_eV_of_the_valence_band_top_percent": {"Cl 3p": 87, "O 2p": 10, "Ca 3d": 1, "the rest": 1}, "shares_within_0.3_eV_of_the_conduction_band_bottom_percent": {"O 2p": 18, "As 4s": 17, "Ca 3d": 2, "Cl 3p": 1, "As 4p": 1, "the rest": 62}, "shares_of_the_highest_filled_state_percent": {"Cl 3p": 87, "O 2p": 12, "Ca 3d": 1}, "shares_of_the_lowest_empty_state_percent": {"As 4s": 16, "O 2p": 16, "Ca 3d": 1, "the rest": 67}}, "ground_state": {"method": "r²SCAN", "program": "our DFT code", "energy_above_hull_meV_per_atom": 0, "magnetic_order": "none"}, "notes_on_the_results": {"notes": ["The rest of the states lies in shells that aren't named, such as most elements' outer s, or in no orbital, as between the atoms. At the conduction-band bottom it is so large that the named shells are a poor description. Most metals' empty p shells aren't projected on, so their neighbours' counts and shares take in part of that weight."]}, "run_times": {"this_property": ["Our DFT code, r²SCAN single point with density of states, 2 runs (32 atoms, 48 k-points, 360-point k-mesh for the density of states): 51 to 57 s each on 16 vCPUs (AMD EPYC).", "Of these, the runs added for the analysis of the shells (methods run: r²SCAN) used 15 vCPU-minutes.", "Of these, the runs added for the analysis of the band edges (methods run: r²SCAN) used 14 vCPU-minutes.", "A calculation may also rest on runs that weren't added for it."]}}